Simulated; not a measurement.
{"formula": "CaAgSbTe3", "space_group": "P2_1/m", "property": "point defect", "of": {"defect": "La on Ca's site"}, "method": {"name": "HSE06 supercell at one k-point, with the atoms held where r²SCAN+rVV10 left them after a search in PBEsol, and corrected for its size", "program": "VASP 6.6.1, with our DFT code for the band gap and the permittivities, and pydefect 0.10.1 for the correction"}, "notes": ["Charges from +1 to −1 were calculated, in a supercell of 48 atoms whose images lie 11.6 Å apart. There, at one mean-value k-point, away from Γ, VASP relaxed eleven defect structures with PBEsol, and then, with r²SCAN+rVV10, the best at each charge that the defect held. A relaxation stops, often at its first step in the second functional, once it is predicted to gain under 4 meV more in the first or 8 meV in the second, and that gain is counted. One that runs out of steps may have up to 50 meV left. The size correction (after Kumagai and Oba) uses a static permittivity of 28 to 100 by axis.", "This La has its usual valence at a charge of +1, so at −1 the last electrons may be trapped on the host's atoms beside it. Only the nearest neighbours are listed, so longer bonds may be left out.", "The remaining notes are on the crystal's structure and ground state.", "r²SCAN+rVV10 puts Cu's and Ag's filled d levels too high, so such a compound's gap is typically 0.6 to 1.1 eV too narrow, and can close.", "With spin–orbit coupling a gap in r²SCAN+rVV10 is usually too narrow, so it needn't be nearer the real one than the gap without."], "caution": "Some of these results are doubtful; see the notes after them.", "values": {"host_band_gap_eV": 1.22, "stable_charges": [1, -1], "further_charges_may_be_stable": true, "transition_levels": [{"charges": "+1/-1", "above_valence_band_eV": 1.18, "below_conduction_band_eV": 0.04}]}, "structure": {"cell": {"a": 8.771, "b": 4.334, "c": 9.632, "beta": 102}, "sites": [["Ag", "2e", 0.0758, 0.25, 0.0797], ["Ca", "2e", 0.1802, 0.25, 0.7575], ["Sb", "2e", 0.6698, 0.25, 0.6532], ["Te", "2e", 0.0972, 0.25, 0.3831], ["Te", "2e", 0.5792, 0.25, 0.3379], ["Te", "2e", 0.7372, 0.25, 0.9901]], "relaxed_in": "r²SCAN+rVV10", "starting_structure": "a calculated one from the Alexandria database"}, "ground_state": {"method": "r²SCAN+rVV10", "program": "our DFT code", "energy_above_hull_meV_per_atom": 73, "magnetic_order": "none"}, "notes_on_the_results": {"notes": ["VASP then ran HSE06 on three of the defect's structures and on the perfect cell, with the atoms held. Those are the states that were stable in r²SCAN or might become so, with any other spin that lay lowest in PBEsol but that neither of the two could hold, and the hybrid hasn't tested any other charge. The valence-band top is the perfect cell's highest level, moved by r²SCAN's step from its k-point to the true top, and the gap of 1.2 eV is HSE06's by our DFT code. These values leave out spin–orbit coupling, which narrows the ground state's gap by 0.22 eV.", "As the Fermi level rises through the gap, the defect's charge goes from +1 to −1. (+1/−1) lies 1.18 eV above the valence-band top and 0.04 eV below the conduction-band bottom. It takes more than one electron at once, but there the charge 0 lies 0.04 eV higher by a hydrogen-like estimate, so near that a negative U isn't shown.", "Counting from the valence-band top, the study from r²SCAN+rVV10's energies, in the same gap, has (+1/−1) at 1.19 eV.", "At a charge of +1, it has 7 Te at 3.24 to 3.45 Å and 3 Ag at 3.50 to 3.75 Å, where Ca had 7 Te at 3.22 to 3.53 Å and 3 Ag at 3.41 to 3.70 Å. At a charge of −1, it has 1 Sb at 3.24 Å, 7 Te at 3.26 to 3.43 Å and 3 Ag at 3.58 to 3.74 Å, where Ca had 7 Te at 3.22 to 3.53 Å and 3 Ag at 3.41 to 3.70 Å, and one Sb atom has moved 1.1 Å towards the defect's site.", "Where La has a partly filled d or f shell, its levels are less sure, since its structures and spins come from semilocal functionals, and a hybrid too can misplace such a shell. At a charge of −1 the extra electrons spread widely from each of the search's usual starting structures that settled in PBEsol, whose conduction band lies too low. So four distorted starting structures were relaxed again at a k-point where that band lies 0.11 eV higher. The lowest structure that kept those electrons localised was relaxed in r²SCAN+rVV10 at the usual k-point, and kept them there too.", "The level (+1/−1) lies so near the conduction-band bottom that the charge −1 may not be stable."], "on_the_method": {"known_error": "Twenty donors' levels were 0.13 eV from measured ones on average, but the eight deeper than 0.1 eV were 0.3 off and the worst 1.2."}}, "run_times": {"this_property": ["Our DFT code, r²SCAN single point, 2 runs (12 atoms): 12 s (30 k-points) and 23 s (120 k-points) on 4 vCPUs (AMD EPYC).", "Our DFT code, r²SCAN single point with band energies (12 atoms, 72 k-points, bands at 92 k-points): 21 s on 16 vCPUs (AMD EPYC).", "Our DFT code, r²SCAN single point with band energies, 3 runs (12 atoms): from 26 s (72 k-points, bands at 21 k-points) to 33 s (70 k-points, bands at 4 k-points) on 4 vCPUs, summing to 88 s.", "Our DFT code, HSE06 single point with band energies (12 atoms, 48 k-points, bands at 4 k-points): 3.1 min on 16 vCPUs (AMD EPYC).", "Our DFT code, HSE06 single point (12 atoms, 48 k-points): 1.9 min on 16 vCPUs (AMD EPYC).", "Our DFT code, r²SCAN DFPT Γ-point phonons, permittivity and Born charges with their ground state (12 atoms, 72 k-points, 216-point k-mesh for the density and further k-points of its own for the field's response): 8.4 min on 16 vCPUs (Intel Xeon).", "pydefect, finite-size charge corrections, 13 runs: 2 to 3 s each on 4 vCPUs, summing to 28 s.", "Its runs, timed or not, include those on the perfect crystal, and the semilocal search for the defect's structures."]}}